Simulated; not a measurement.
{"formula": "BaHo2CuO5", "space_group": "Pnma", "property": "relaxed structure and ground state", "method": {"name": "r²SCAN+D3", "program": "our DFT code", "in_general": "The crystal is relaxed with density functional theory in our DFT code, a plane-wave PAW code, using r²SCAN+D3, with spin. That is r²SCAN, a meta-GGA functional, with the D3(BJ) correction for dispersion forces. DFT starts from a learned potential's guess (PET-MAD or PET-OMat) where that lies near the starting structure, and from the starting structure too where the guess goes far. A few collinear magnetic orders are tried wherever a moment survives, and the relaxation keeps the starting symmetry unless such an order lowers it. All this is at 0 K, for perfectly ordered crystals, without zero-point energy, spin–orbit coupling or a Hubbard U. D3 adds an attraction between pairs of atoms, whose strength goes by their elements and their numbers of neighbours. It is used with Becke–Johnson damping and without its three-body term. D4 has one, but its pair terms differ too, since they depend on charges and have other fitted numbers. In the binding between layers, chains or molecules, that difference outweighed the triples in about half of 38 crystals that we compared. For some elements the pairs' strength can change abruptly with the number of neighbours, which put steps of up to 75 meV per atom in the energies of their measured crystals as we scaled the cells. Such steps turned up with Cr, Mn, Fe, Co, Ni, Ge, Mo, Tc, Ru, Pd, In, Sn, W, Re, Tl and Pb, though seldom with some of them.", "caveats": ["Holding 4f in the core leaves false steps in formation energy. Beyond La's own error against measurement, our sesquioxides in plain r²SCAN are bound too weakly by 0.4 eV for each Pr, 0.25 for Nd and 0.1 for Sm, and too strongly by up to 0.1 for Tb to Er and 0.2 for Tm.", "The steps are smaller in alloys. The energy above competing phases mostly cancels these steps. A frozen 4f shell overstates the lanthanides' contraction. In our r²SCAN tests against measured cells, insulators' volumes were typically 2% too large with Pr or Nd and 1 to 2% too small with Dy to Tm, against 0.5% too large with Y, La or Lu.", "Our PAW files hold the 4f electrons of Ho in the core, as those of a trivalent ion, so its 4f moments and levels are left out unless a method treats that shell by name."]}, "notes": ["Ho is calculated as trivalent, with its 4f electrons held in the core, so their moment and levels are left out. Its PAW file is pslibrary's, regenerated by Quantum ESPRESSO 7.5's atomic code with an added f projector that was set by agreement with VASP.", "Holding 4f in the core leaves false steps in formation energy. Beyond La's own error against measurement, our sesquioxides in plain r²SCAN are bound too weakly by 0.4 eV for each Pr, 0.25 for Nd and 0.1 for Sm, and too strongly by up to 0.1 for Tb to Er and 0.2 for Tm. Gd's and Lu's, with 4f in the valence, are 0.15 and 0.2 too weak on that scale. The steps are smaller in alloys. The energy above competing phases mostly cancels these steps. A frozen 4f shell overstates the lanthanides' contraction. In our r²SCAN tests against measured cells, insulators' volumes were typically 2% too large with Pr or Nd and 1 to 2% too small with Dy to Tm, against 0.5% too large with Y, La or Lu."], "structure": {"cell": {"a": 12.063, "b": 5.618, "c": 7.07}, "sites": [["Ba", "4c", 0.0951, 0.25, 0.07], ["Ho", "4c", 0.2118, 0.25, 0.6161], ["Ho", "4c", 0.4257, 0.25, 0.8977], ["Cu", "4c", 0.3393, 0.25, 0.2849], ["O", "4c", 0.3993, 0.25, 0.5824], ["O", "8d", 0.0672, 0.5063, 0.6651], ["O", "8d", 0.2274, 0.0041, 0.3567]], "relaxed_in": "r²SCAN+D3", "starting_structure": "a measured one from the Crystallography Open Database", "before_relaxation": {"space_group": "Pnma", "cell": {"a": 12.182, "b": 5.663, "c": 7.134}, "sites": [["Ba", "4c", 0.0952, 0.25, 0.0696], ["Ho", "4c", 0.2116, 0.25, 0.6162], ["Ho", "4c", 0.426, 0.25, 0.8957], ["Cu", "4c", 0.3405, 0.25, 0.287], ["O", "4c", 0.3996, 0.25, 0.5806], ["O", "8d", 0.0672, 0.5073, 0.666], ["O", "8d", 0.2278, 0.004, 0.3562]]}}, "values": {"volume_Å3_per_atom": 13.31, "density_g_per_cm3": 8.47, "formation_energy_eV_per_atom": -3.078, "band_gap_eV": 1.59, "least_direct_gap_eV": 1.59, "magnetic_order_without_4f_moments": "antiferromagnetic", "net_spin_moment_without_4f_moments_μB_per_formula_unit": 0.0, "largest_atomic_spin_moment_without_4f_moments_μB": 0.63}, "measured": ["Measured at an unlisted temperature: a = 12.182 Å, b = 5.663 Å and c = 7.134 Å (Salinas-Sanchez et al., Journal of Solid State Chemistry, 1992; COD 1006052). The relaxed volume is 2.6% smaller. In the measured cell, the relaxed fractional coordinates put every atom within 0.03 Å of its measured place."], "notes_on_the_results": {"notes": ["Relaxed BaHo₂CuO₅: space group Pnma, 36 atoms in the primitive cell, 13.31 Å³ per atom, 8.47 g/cm³", "Neighbours: Ba has 11 O at 2.60 to 3.22 Å. Ho1 has 7 O at 2.27 to 2.34 Å. Ho2 has 7 O at 2.25 to 2.35 Å and 1 Cu at 2.93 Å. Cu has 5 O (2 at 1.97, 2 at 2.00 and 1 at 2.22 Å) and 2 Ho at 2.80 and 2.93 Å [CuO₅ square pyramid]. O1 has 1 Cu at 2.22 Å, 2 Ho at 2.25 and 2.27 Å and 3 Ba (1 at 2.60 and 2 at 2.81 Å). O2 and O3 have 1 Cu at 1.97 to 2.00 Å, 3 Ho at 2.28 to 2.35 Å and 2 Ba at 2.93 to 3.22 Å. The shortest Ba–Cu distance is 3.25 Å, Ho–Ho 3.26 Å, Ba–Ho 3.50 Å and Ba–Ba 3.76 Å.", "Formation energy: −3.078 eV per atom, from bcc Ba (space group Im-3m), hcp Ho (space group P6_3/mmc, with weak ferromagnetic 5d moments in r²SCAN+D3), fcc Cu (space group Fm-3m) and O₂ molecules.", "Magnetism: antiferromagnetic, with no net moment. Spins are opposed in half of the Cu–Cu pairs at 5.00 Å and in all at 5.62 Å. The spins form alternating (011) layers, 4.4 Å apart. The moments within atomic spheres, whose radii are about 0.4 of each atom's shortest bond and so grow with it, are Cu ±0.63, O2 ±0.08, O3 ±0.09 μB. Ho's 4f moment is left out, since its 4f electrons are held in the core.", "This is the lowest state found from 14 collinear starts. On the structure relaxed from parallel spins, rougher runs with fewer k-points give the states these energies in meV per Cu, by the share of Cu–Cu pairs that are opposed: this order (half at 5.00 Å, half at 5.67 Å, none at 6.05 Å and all at 7.07 Å), −10.5; half at 5.00 Å, half at 5.67 Å, none at 6.05 Å and none at 7.07 Å, −10.5; none at 5.00 Å, all at 5.67 Å, all at 6.05 Å and none at 7.07 Å, −8.8; all at 5.00 Å, none at 5.67 Å, all at 6.05 Å and none at 7.07 Å, −7.1; parallel, 0. With the full k-points, and relaxed only where that promised a gain, this state lies 10.7 meV per Cu below parallel spins. Relaxing this order promised next to no gain, so its structure is the one to which the parallel start relaxed. The list leaves out further states, from −6.9 up.", "Band gap (r²SCAN+D3): 1.59 eV, direct. That is in the zone of the magnetic cell, which is twice as large as the crystal's primitive cell and folds its bands."]}, "run_times": {"this_calculation": ["The learned potential PET-OMat, first guess at the structure, which DFT may not use (36 atoms): 11 s on 4 vCPUs (AMD EPYC).", "Our DFT code, r²SCAN+D3 single point, 22 runs (spin-polarised): from 10 s (36 atoms, 24 k-points) to 74 s (72 atoms, 48 k-points) on 16 vCPUs, summing to 9.8 min.", "Our DFT code, r²SCAN+D3 single point (36 atoms, 24 k-points, light settings): 22 s on 4 vCPUs (Intel Xeon).", "Our DFT code, r²SCAN+D3 relaxation (36 atoms, 40 k-points, spin-polarised, 5 steps): 28 s on 16 vCPUs (AMD EPYC).", "Our DFT code, r²SCAN+D3 single point with band energies, 4 runs (72 atoms, 48 k-points, spin-polarised): from 90 s (bands at 15 k-points) to 3.5 min (bands at 34 k-points) on 16 vCPUs, summing to 10 min.", "s-dftd3, D3 dispersion energies at several volumes (36 atoms): 2 s on 4 vCPUs (AMD EPYC).", "Together these used 5.5 vCPU-hours."]}}